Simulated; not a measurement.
{"formula": "Na4ZnTeO6", "space_group": "C2", "property": "refractive index and optical absorption", "method": {"name": "r²SCAN by independent particles, moved to HSE06's gap, without excitons, local fields, phonons or spin–orbit coupling", "program": "dft", "known_error": "In our tests on 54 crystals with direct gaps over 1.2 eV, it missed the refractive index measured below the gap by 3% on average, while Abbe numbers were about a quarter too high, and absorption near the edge was often only half the measured."}, "notes": ["If p, d or f levels of Te form a band edge, spin–orbit coupling mixes them, which can brighten a weak or forbidden transition, though not one that parity forbids, and can shrink the spread between polarisations.", "The remaining notes are on the crystal's structure and ground state.", "The gap in r²SCAN is typically 20 to 30% too narrow, by our tests."], "values": {"refractive_index_at_long_wavelengths": 1.74, "electronic_permittivity": 3.04, "refractive_index_at_589_nm": 1.77, "refractive_index_at_589_nm_by_polarisation": {"perpendicular to the ab plane": 1.74, "along b": 1.78, "along a": 1.78}, "birefringence_at_long_wavelengths": 0.034, "birefringence_at_589_nm": 0.037, "abbe_number": 40, "onset_of_direct_absorption_at_1_per_μm_eV": 4.87, "onset_above_band_gap_eV": 0.82, "onset_of_direct_absorption_at_10_per_μm_eV": 5.25, "direct_absorption_at_589_nm_per_μm": 0, "efficiency_of_an_ideal_solar_cell_0.5_μm_thick_by_direct_absorption_percent": 0.0}, "structure": {"cell": {"a": 5.472, "b": 9.416, "c": 5.66, "beta": 109.43}, "sites": [["Na", "2a", 0, 0, 0], ["Na", "2a", 0, 0.3189, 0], ["Na", "2a", 0, 0.6683, 0], ["Na", "2b", 0, 0.1609, 0.5], ["Zn", "2b", 0, 0.8291, 0.5], ["Te", "2b", 0, 0.494, 0.5], ["O", "4c", 0.2019, 0.6477, 0.7096], ["O", "4c", 0.2233, 0.4838, 0.295], ["O", "4c", 0.2328, 0.3522, 0.7113]], "relaxed_in": "r²SCAN", "starting_structure": "a calculated one from the Open Quantum Materials Database"}, "ground_state": {"method": "r²SCAN", "program": "dft", "energy_above_hull_meV_per_atom": 0, "magnetic_order": "none"}, "notes_on_the_results": {"notes": ["Every transition is moved up by 1.18 eV, which makes the least direct gap 4.11 eV, as in HSE06. The band gap in HSE06 is 4.05 eV, and without phonons nothing is absorbed between the two.", "The transition across r²SCAN's least direct gap, at Γ, is weak: its Kane energy 2|p|²/m is 0.06 eV, as a mean over polarisations. The first transition at that point whose mean Kane energy is 1 eV or more lies 0.78 eV higher.", "Direct absorption that is under 1 per μm, but can still matter in a thick piece, begins at the least direct gap of 4.11 eV.", "Some polarisation reaches 1 per μm at 4.82 eV, and at 4.93 eV all of them do, a spread of 0.10 eV. The first polarisation lies at 4° from a and the last at 6° from c, 81° apart.", "Up to 11 eV, the mean ε₂, smoothed by 0.1 eV, has peaks of 1.4 at 6.4 eV, 1.3 at 8.0 eV, 3.9 at 9.7 eV and 4.7 at 10.8 eV.", "The onsets share the error of HSE06's gap. In our tests on crystals other than halides to which it gave 4 to 6 eV, HSE06 missed 14 measured band gaps by 0.4 eV on average, nearly always too narrow, and 28 edges of absorption by as much, either way."]}, "run_times": {"this_property": ["HSE06 single point with band energies (12 atoms, 84 k-points, bands at 6 k-points): 39 s on 16 vCPUs (AMD EPYC).", "r²SCAN single point with independent-particle optics (12 atoms, 5×5×5 k-mesh, 83 bands, k·p interpolation between the k-points): 88 s on 4 vCPUs (Intel Xeon).", "r²SCAN single point with independent-particle optics (12 atoms, 5×5×5 k-mesh, 1 k-point for the optics, 19 empty bands): 34 s on 4 vCPUs (Intel Xeon).", "Together these used 19 vCPU-minutes."]}}